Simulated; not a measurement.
{"formula": "Tl2MnBr2Cl2", "space_group": "C2/m", "property": "refractive index and optical absorption", "method": {"name": "r²SCAN+U+rVV10 by independent particles, moved to HSE06's gap, without excitons, local fields, phonons or spin–orbit coupling", "program": "dft", "known_error": "We have no test on magnets, and in our tests on 54 other crystals with direct gaps over 1.2 eV, it missed the refractive index measured below the gap by 3% on average."}, "notes": ["In a magnet one shift for all transitions is crude, and those within an ion's own shell, which colour many such crystals, are missing. If p, d or f levels of Tl form a band edge, spin–orbit coupling mixes them, which can brighten a weak or forbidden transition, though not one that parity forbids, and can shrink the spread between polarisations.", "Spin–orbit coupling, which is left out, narrows the band gap by an estimated 0.16 eV, and may move the onsets by as much.", "The onsets share the error of HSE06's gap. In our tests on 44 magnetic insulators of 3d metals, HSE06 missed the measured gap, mostly an edge of absorption, by 0.7 eV on average, and was usually too wide.", "The remaining notes are on the crystal's structure and ground state.", "In our tests on five chlorides and bromides, the gap in r²SCAN with a U was up to 1.5 eV too narrow.", "With spin–orbit coupling a gap in r²SCAN+U+rVV10 is usually too narrow, so it needn't be nearer the real one than the gap without.", "r²SCAN+U+rVV10 can choose the wrong magnetic order, or give one to a crystal that really has none."], "values": {"refractive_index_at_long_wavelengths": 2.05, "electronic_permittivity": 4.22, "refractive_index_at_589_nm": 2.12, "refractive_index_at_589_nm_by_polarisation": {"at 21° from c": 2.08, "along b": 2.14, "at 48° from a": 2.15}, "birefringence_at_long_wavelengths": 0.063, "birefringence_at_589_nm": 0.073, "abbe_number": 21, "onset_of_direct_absorption_at_1_per_μm_eV": 4.12, "onset_above_band_gap_eV": 0.47, "onset_of_direct_absorption_at_10_per_μm_eV": 4.55, "direct_absorption_at_589_nm_per_μm": 0, "efficiency_of_an_ideal_solar_cell_0.5_μm_thick_by_direct_absorption_percent": 0.0}, "structure": {"cell": {"a": 15.185, "b": 4.04, "c": 7.457, "beta": 116.52}, "sites": [["Tl", "4i", 0.1546, 0, 0.6793], ["Mn", "2a", 0, 0, 0], ["Br", "4i", 0.4837, 0, 0.7373], ["Cl", "4i", 0.1797, 0, 0.1212]], "relaxed_in": "r²SCAN+U+rVV10 (U = 1.7 eV on Mn)", "starting_structure": "a calculated one from the Alexandria database"}, "ground_state": {"method": "r²SCAN+U+rVV10", "program": "dft", "energy_above_hull_meV_per_atom": 48, "magnetic_order": "antiferromagnetic"}, "notes_on_the_results": {"notes": ["Every transition is moved up by 0.63 eV, which makes the least direct gap 3.93 eV, as in HSE06. The band gap in HSE06 is 3.66 eV, and without phonons nothing is absorbed between the two.", "The transition across r²SCAN+U+rVV10's least direct gap is forbidden or nearly so: its Kane energy 2|p|²/m is under 0.01 eV. The first transition at that point whose mean Kane energy is 1 eV or more lies 0.63 eV higher.", "Some polarisation reaches 1 per μm at 4.05 eV, and at 4.18 eV all of them do, a spread of 0.13 eV. The first polarisation lies at 31° from c and the last at 50° from a, 51° apart.", "Up to 11 eV, the mean ε₂, smoothed by 0.1 eV, has a peak of 6.7 at 6.5 eV."]}, "run_times": {"this_property": ["HSE06 single point with band energies (14 atoms, 3×3×3 k-mesh, bands at 8 k-points, spin-polarised): 74 s on 16 vCPUs (Intel Xeon).", "r²SCAN+U+rVV10 single point with independent-particle optics (14 atoms, 96 k-points, 48-point k-mesh for the optics, 152 bands, k·p interpolation between the k-points, spin-polarised): 77 s on 16 vCPUs (Intel Xeon).", "r²SCAN+U+rVV10 single point with independent-particle optics (14 atoms, 96 k-points, 1 k-point for the optics, 41 empty bands, spin-polarised): 36 s on 16 vCPUs (AMD EPYC).", "Together these used 50 vCPU-minutes."]}}